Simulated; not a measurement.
{"subject": "A step of wet etching: the Si–O bond of Si(OH)₃–OB(OH)₃⁻, attacked in water by HF with HCl, with 3 further water molecules", "context": "The cluster is a free molecule that stands for one site of borosilicate glass, with no lattice to hold it. The etchant is met in HF–HCl cleans. Clusters and etchants are crossed systematically, so this needn't be a workable etch, and one step's rate isn't a film's etch rate.", "cluster_smiles": "O[B-](O)(O)[O:2][Si:1](O)(O)O", "etchant_smiles": "[FH:3].Cl", "numbered_atoms": "1 is the centre, 2 leaves it, and 3 or an atom like it attacks. Protons on N, O, S and halogens are free to move, so the names are of the starting forms.", "total_charge": -1, "method": {"search": "A learned potential (OrbMol-v2), with a correction for the solvent that we fitted to DFT, searched at random for the complexes, intermediates and saddles, with protons passing directly or by way of the other molecules. It kept only paths on which the named etchant breaks the named bond, though a water may bind the centre too, and which leave the cluster's other bonds whole. So an attack by another of the molecules, on another bond or on a capping group may be faster. Most of that search ran on a quicker network that we taught to copy the potential, which then refined the lowest. All structures are closed shells, so no path by way of radicals, or of the solid's own electrons and holes, was searched.", "structures_and_vibrations": "B3LYP-D4 in PySCF, in a C-PCM continuum of water with SMD's radii (but at least 2 Å for metals), then converged the lowest candidates, followed each saddle downhill to both its ends by relaxations in short steps, and gave the vibrations, by differences of its forces. Its basis is def2-SVP on H to F, and def2-TZVP on heavier atoms without the main groups' f functions, with diffuse functions on N, chalcogens and halogens. Every structure, vibration and energy here is from DFT or beyond. ", "energies": "Final energies are single points by PySCF, in the def2-TZVPD basis with density fitting, in SMD's continuum of water at 25 °C, with SMD18's radii for Br and I and at least 2 Å for each metal. Elements past Kr have def2's scalar-relativistic core potentials, and there is no other relativity, no spin–orbit coupling and no counterpoise correction. The second continuum is C-PCM, with 1.2 times the van der Waals radii (1.32 Å for H, and at least 2.4 Å for metals) and no surface tensions. The values in a vacuum are on the same structures. There most ions with two or more negative charges don't bind their last electrons, which only the basis holds in. CCSD(T) is a composite estimate of its basis limit in a vacuum, with ωB97M-V's solvation energy added: Hartree–Fock in quadruple zeta, MP2's correlation extrapolated from triple and quadruple zeta (both by PySCF), and Psi4's DLPNO-CCSD(T) less its local MP2 in triple zeta, with its normal cut-offs, but for a tight one on pairs and looser ones on triples. The bases are jun-cc-pV(n+d)Z for H, B to F and Al to Cl, cc-pwCVnZ for the d block, and aug-cc-pwCVnZ less its highest diffuse shell for the heavier p block, with core potentials from Cu on. The d block's outer cores and the heavier p block's d shells are correlated, and other cores are frozen. On 14 small reactions of ours, the local approximation was 0.014 eV (0.6% of their mean size) from canonical CCSD(T) on average, and at most 0.04 eV (3%), and bound every complex a little too weakly.", "charges_and_bond_orders": "Charges, Wiberg's bond orders (both in intrinsic atomic orbitals) and frontier levels are ωB97M-V's in SMD. Atoms are numbered by their lines in that point's own structure, and angles are in degrees.", "free_energies": "A free energy adds to each method's energy the zero-point and thermal terms of a rigid rotor and harmonic oscillator, with Grimme's free-rotor entropy for soft modes, at 1 mol/L. Each state is the lowest arrangement that was found for it, with no symmetry number or entropy of conformers, so values are for one bond. Changes of conformer and of hydrogen bonds, the moves of protons away from an intermediate's centre or within the reactants' and products' complexes, and a metal's uptake of water are all taken to be fast.", "barriers_and_rates": "The barrier is the largest rise in free energy along the path, from the separate reactants, their complex, or any intermediate that is reached before that rise's top. B3LYP-D4, with estimated thermal terms, judges which minima off the path are so reached. But where such a minimum seemed deep enough to raise the barrier, and its way in lay within about 30 kJ/mol of that top, ωB97M-V at 25 °C settles it for all methods. Every method's barrier is along the path that is lowest by ωB97M-V, which needn't be its own lowest. Rates are Eyring's, with no tunnelling or recrossing. The continuum is that of pure water at 25 °C at every temperature, which is a rough stand-in for a hot or concentrated bath, and its own entropy is counted in the energy. Bringing molecules together costs a gas's entropy here, so a barrier from the separate reactants probably grows too fast with temperature, by roughly 15 kJ/mol in 100 K, and these rates give no reliable activation energy."}, "known_errors": "These calculations missed their check against measurements, in every method. On 31 measured rates of molecules in water, ωB97M-V's barriers are 13 kJ/mol (17%) off on average, which is over a hundredfold in rate. It orders 49 of 53 clearly different pairs of molecules' rates rightly, but its differences are about as far off as the measured ones are large. Against 19 etch rates of Si, Ge and their compounds, each taken as one site's barrier, it's 27 kJ/mol (30%) off, and orders only 16 of 21 clear pairs rightly, so it doesn't predict selectivities. Its 22 activation energies are 30 kJ/mol (51%) too low on average. No molecule tested an oxidation, fluoride's attack on Si, or any bond of Si or Ge but Si–O, and nothing tested HfO₂, ZrO₂, a low-k film or any III–V compound but AlN. For Si–O bonds, ωB97M-V's barriers are 13 kJ/mol (19%) too high on average for four methylsiloxanes with H₃O⁺ and OH⁻, but 30 (30%) too low against six etch rates of silica. In our own tests, three new searches in place of the one, with an earlier and less thorough way of following them up, moved 102 barriers by 4 kJ/mol (6%) on average, 13 of them by over 10, and by at most 26. Converging and vibrating the structures again in a triple-zeta basis on every atom moved 21 smaller cases' barriers by 1.2 kJ/mol (1.4%) on average, and by at most 4. The forces leave out the grid's response. Adding it, on a finer grid, moved 34 structures' free energies by 0.3 kJ/mol on average (0.4% of a typical barrier), and by at most 3.", "separate_reactants": {"about": "The zero of every level is the cluster alone at 1 mol/L, and the etchant together with its waters at 1 mol/L, each in the continuum. That leaves out the coming together of Cl⁻, H₃O⁺ and HF from a dilute bath, whose free energy is +45 kJ/mol by ωB97M-V at 1 mol/L, from three waters round each.", "cluster": {"centre": "Si6", "centre's_charge": 1.94, "centre's_neighbours": [{"atoms": "Si6–O5", "group": "O(B), which leaves", "length_ang": 1.614, "bond_order": 0.78, "charge": -0.95, "hydrogen_bonds_accepted": 0}, {"atoms": "Si6–O7", "group": "OH", "length_ang": 1.648, "bond_order": 0.73, "charge": -0.95, "hydrogen_bonds_accepted": 0, "angle_from_the_leaving_atom": 108}, {"atoms": "Si6–O8", "group": "OH", "length_ang": 1.643, "bond_order": 0.74, "charge": -0.92, "hydrogen_bonds_accepted": 0, "angle_from_the_leaving_atom": 112}, {"atoms": "Si6–O9", "group": "OH", "length_ang": 1.647, "bond_order": 0.72, "charge": -0.92, "hydrogen_bonds_accepted": 0, "angle_from_the_leaving_atom": 114}], "highest_filled_eV": -10.25, "lowest_empty_eV": 0.654}, "etchant_with_its_waters": {"molecules": "Cl⁻ + HF + H₃O⁺ + 2 H₂O", "highest_filled_eV": -9.801, "imaginary_modes_counted_as_real_per_cm": ["38i"]}}, "mechanism": "associative: the centre takes a new group, and the bond breaks afterwards", "lowest_path_found": [{"point": "the reactants' complex", "molecules": "BSiH₈O₇⁺ + F⁻ + Cl⁻ + 3 H₂O", "free_energy_at_25_C_kJ_per_mol": {"ωB97M-V": -30.2, "PBE0-D3(BJ)": -33.8, "r²SCAN-D4": -34.1, "LC-ωPBE-D3(BJ)": -27.4, "ωB97M-V in C-PCM": -50.7}, "energy_without_thermal_terms_by_ωB97M-V_kJ_per_mol": -100.2, "centre": "Si6", "centre's_charge": 1.94, "centre's_neighbours": [{"atoms": "Si6–O5", "group": "O(B), which leaves", "length_ang": 1.613, "bond_order": 0.74, "charge": -0.89, "hydrogen_bonds_accepted": 0}, {"atoms": "Si6–O7", "group": "OH", "length_ang": 1.64, "bond_order": 0.74, "charge": -0.92, "hydrogen_bonds_accepted": 0, "angle_from_the_leaving_atom": 111}, {"atoms": "Si6–O8", "group": "OH", "length_ang": 1.637, "bond_order": 0.75, "charge": -0.94, "hydrogen_bonds_accepted": 0, "angle_from_the_leaving_atom": 111}, {"atoms": "Si6–O9", "group": "OH", "length_ang": 1.636, "bond_order": 0.76, "charge": -0.95, "hydrogen_bonds_accepted": 0, "angle_from_the_leaving_atom": 111}]}, {"point": "saddle 1", "what": "Between the two ends of its descents, Si6–F10 forms.", "unstable_mode_per_cm": "174i", "that_mode_mostly_changes": ["Si6–F10"], "free_energy_at_25_C_kJ_per_mol": {"ωB97M-V": 10.0, "PBE0-D3(BJ)": 17.0, "r²SCAN-D4": 10.9, "LC-ωPBE-D3(BJ)": 18.3, "ωB97M-V in C-PCM": -12.5}, "energy_without_thermal_terms_by_ωB97M-V_kJ_per_mol": -68.1, "centre": "Si6", "centre's_charge": 1.9, "centre's_neighbours": [{"atoms": "Si6–O5", "group": "O(B), which leaves", "length_ang": 1.632, "bond_order": 0.71, "charge": -0.89, "hydrogen_bonds_accepted": 0}, {"atoms": "Si6–O7", "group": "OH", "length_ang": 1.657, "bond_order": 0.74, "charge": -0.91, "hydrogen_bonds_accepted": 0, "angle_from_the_leaving_atom": 120}, {"atoms": "Si6–O8", "group": "OH", "length_ang": 1.671, "bond_order": 0.69, "charge": -0.9, "hydrogen_bonds_accepted": 1, "angle_from_the_leaving_atom": 117}, {"atoms": "Si6–O9", "group": "OH", "length_ang": 1.7, "bond_order": 0.62, "charge": -0.9, "hydrogen_bonds_accepted": 1, "angle_from_the_leaving_atom": 95}, {"atoms": "Si6–F10", "group": "F", "length_ang": 2.113, "bond_order": 0.25, "charge": -0.66, "hydrogen_bonds_accepted": 1, "angle_from_the_leaving_atom": 87}]}, {"point": "intermediate 1", "what": "an adduct", "molecules": "BSiH₈O₇F + Cl⁻ + 3 H₂O", "free_energy_at_25_C_kJ_per_mol": {"ωB97M-V": -6.6, "PBE0-D3(BJ)": -3.6, "r²SCAN-D4": -8.6, "LC-ωPBE-D3(BJ)": 0.5, "ωB97M-V in C-PCM": -23.6}, "energy_without_thermal_terms_by_ωB97M-V_kJ_per_mol": -92.9, "centre": "Si6", "centre's_charge": 1.91, "centre's_neighbours": [{"atoms": "Si6–O5", "group": "O(B), which leaves", "length_ang": 1.655, "bond_order": 0.69, "charge": -0.9, "hydrogen_bonds_accepted": 0}, {"atoms": "Si6–O7", "group": "OH", "length_ang": 1.693, "bond_order": 0.66, "charge": -0.89, "hydrogen_bonds_accepted": 1, "angle_from_the_leaving_atom": 116}, {"atoms": "Si6–O8", "group": "OH", "length_ang": 1.681, "bond_order": 0.71, "charge": -0.92, "hydrogen_bonds_accepted": 0, "angle_from_the_leaving_atom": 122}, {"atoms": "Si6–O9", "group": "OH", "length_ang": 1.814, "bond_order": 0.48, "charge": -0.84, "hydrogen_bonds_accepted": 2, "angle_from_the_leaving_atom": 93}, {"atoms": "Si6–F10", "group": "F", "length_ang": 1.733, "bond_order": 0.48, "charge": -0.66, "hydrogen_bonds_accepted": 0, "angle_from_the_leaving_atom": 91}]}, {"point": "saddle 2", "what": "Between the two ends of its descents, H17 moves from O4 to O9.", "unstable_mode_per_cm": "564i", "that_mode_mostly_changes": ["O9–H17", "O4–H17"], "free_energy_at_25_C_kJ_per_mol": {"ωB97M-V": -13.3, "PBE0-D3(BJ)": -11.4, "r²SCAN-D4": -17.1, "LC-ωPBE-D3(BJ)": -7.2, "ωB97M-V in C-PCM": -30.6}, "energy_without_thermal_terms_by_ωB97M-V_kJ_per_mol": -92.9, "note": "By ωB97M-V, with the thermal terms, it lies under a neighbouring minimum, and so is no barrier from that side.", "centre": "Si6", "centre's_charge": 1.92, "centre's_neighbours": [{"atoms": "Si6–O5", "group": "O(B), which leaves", "length_ang": 1.646, "bond_order": 0.71, "charge": -0.9, "hydrogen_bonds_accepted": 0}, {"atoms": "Si6–O7", "group": "OH", "length_ang": 1.686, "bond_order": 0.67, "charge": -0.89, "hydrogen_bonds_accepted": 1, "angle_from_the_leaving_atom": 117}, {"atoms": "Si6–O8", "group": "OH", "length_ang": 1.675, "bond_order": 0.71, "charge": -0.92, "hydrogen_bonds_accepted": 0, "angle_from_the_leaving_atom": 122}, {"atoms": "Si6–O9", "group": "OH", "length_ang": 1.869, "bond_order": 0.42, "charge": -0.78, "hydrogen_bonds_accepted": 2, "angle_from_the_leaving_atom": 91}, {"atoms": "Si6–F10", "group": "F", "length_ang": 1.717, "bond_order": 0.5, "charge": -0.65, "hydrogen_bonds_accepted": 0, "angle_from_the_leaving_atom": 92}], "other_changing_bonds": [{"atoms": "O4–H17", "length_ang": 1.177, "bond_order": 0.43}, {"atoms": "O9–H17", "length_ang": 1.227, "bond_order": 0.4}]}, {"point": "intermediate 2", "what": "an adduct", "molecules": "BSiH₈O₇F + Cl⁻ + 3 H₂O", "free_energy_at_25_C_kJ_per_mol": {"ωB97M-V": -23.7, "PBE0-D3(BJ)": -13.5, "r²SCAN-D4": -19.5, "LC-ωPBE-D3(BJ)": -11.0, "ωB97M-V in C-PCM": -41.8}, "energy_without_thermal_terms_by_ωB97M-V_kJ_per_mol": -105.1, "centre": "Si6", "centre's_charge": 1.92, "centre's_neighbours": [{"atoms": "Si6–O5", "group": "O(B), which leaves", "length_ang": 1.625, "bond_order": 0.73, "charge": -0.9, "hydrogen_bonds_accepted": 0}, {"atoms": "Si6–O7", "group": "OH", "length_ang": 1.652, "bond_order": 0.72, "charge": -0.91, "hydrogen_bonds_accepted": 1, "angle_from_the_leaving_atom": 119}, {"atoms": "Si6–O8", "group": "OH", "length_ang": 1.657, "bond_order": 0.73, "charge": -0.91, "hydrogen_bonds_accepted": 0, "angle_from_the_leaving_atom": 118}, {"atoms": "Si6–O9", "group": "OH₂", "length_ang": 2.057, "bond_order": 0.3, "charge": -0.71, "hydrogen_bonds_accepted": 0, "angle_from_the_leaving_atom": 88}, {"atoms": "Si6–F10", "group": "F", "length_ang": 1.701, "bond_order": 0.51, "charge": -0.62, "hydrogen_bonds_accepted": 1, "angle_from_the_leaving_atom": 95}], "imaginary_modes_counted_as_real_per_cm": ["31i"]}, {"point": "saddle 3", "what": "Between the two ends of its descents, H24 moves from O12 to O5.", "unstable_mode_per_cm": "638i", "that_mode_mostly_changes": ["O5–H24", "O12–H24"], "free_energy_at_25_C_kJ_per_mol": {"ωB97M-V": 1.9, "PBE0-D3(BJ)": 8.7, "r²SCAN-D4": 0.1, "LC-ωPBE-D3(BJ)": 9.4, "ωB97M-V in C-PCM": -16.1}, "energy_without_thermal_terms_by_ωB97M-V_kJ_per_mol": -72.1, "centre": "Si6", "centre's_charge": 1.93, "centre's_neighbours": [{"atoms": "Si6–O5", "group": "OH(B), which leaves", "length_ang": 1.682, "bond_order": 0.61, "charge": -0.81, "hydrogen_bonds_accepted": 0}, {"atoms": "Si6–O7", "group": "OH", "length_ang": 1.658, "bond_order": 0.73, "charge": -0.91, "hydrogen_bonds_accepted": 0, "angle_from_the_leaving_atom": 119}, {"atoms": "Si6–O8", "group": "OH₂", "length_ang": 1.905, "bond_order": 0.39, "charge": -0.72, "hydrogen_bonds_accepted": 0, "angle_from_the_leaving_atom": 90}, {"atoms": "Si6–O9", "group": "OH", "length_ang": 1.659, "bond_order": 0.73, "charge": -0.91, "hydrogen_bonds_accepted": 0, "angle_from_the_leaving_atom": 115}, {"atoms": "Si6–F10", "group": "F", "length_ang": 1.699, "bond_order": 0.52, "charge": -0.63, "hydrogen_bonds_accepted": 0, "angle_from_the_leaving_atom": 94}], "other_changing_bonds": [{"atoms": "O5–H24", "length_ang": 1.208, "bond_order": 0.4}, {"atoms": "O12–H24", "length_ang": 1.213, "bond_order": 0.42}]}, {"point": "intermediate 3", "what": "an adduct", "molecules": "BSiH₈O₇F + Cl⁻ + 3 H₂O", "free_energy_at_25_C_kJ_per_mol": {"ωB97M-V": -10.2, "PBE0-D3(BJ)": -4.2, "r²SCAN-D4": -10.7, "LC-ωPBE-D3(BJ)": -3.5, "ωB97M-V in C-PCM": -31.4}, "energy_without_thermal_terms_by_ωB97M-V_kJ_per_mol": -88.7, "centre": "Si6", "centre's_charge": 1.94, "centre's_neighbours": [{"atoms": "Si6–O5", "group": "OH(B), which leaves", "length_ang": 1.835, "bond_order": 0.45, "charge": -0.75, "hydrogen_bonds_accepted": 0}, {"atoms": "Si6–O7", "group": "OH", "length_ang": 1.655, "bond_order": 0.72, "charge": -0.91, "hydrogen_bonds_accepted": 1, "angle_from_the_leaving_atom": 91}, {"atoms": "Si6–O8", "group": "OH₂", "length_ang": 1.744, "bond_order": 0.54, "charge": -0.74, "hydrogen_bonds_accepted": 0, "angle_from_the_leaving_atom": 86}, {"atoms": "Si6–O9", "group": "OH", "length_ang": 1.657, "bond_order": 0.74, "charge": -0.91, "hydrogen_bonds_accepted": 0, "angle_from_the_leaving_atom": 87}, {"atoms": "Si6–F10", "group": "F", "length_ang": 1.686, "bond_order": 0.53, "charge": -0.64, "hydrogen_bonds_accepted": 0, "angle_from_the_leaving_atom": 175}]}, {"point": "saddle 4", "what": "Between the two ends of its descents, H19 moves from O8 to O1.", "unstable_mode_per_cm": "339i", "that_mode_mostly_changes": ["O1–H19", "O8–H19"], "free_energy_at_25_C_kJ_per_mol": {"ωB97M-V": -13.8, "PBE0-D3(BJ)": -8.5, "r²SCAN-D4": -15.3, "LC-ωPBE-D3(BJ)": -7.8, "ωB97M-V in C-PCM": -35.6}, "energy_without_thermal_terms_by_ωB97M-V_kJ_per_mol": -88.3, "note": "By ωB97M-V, with the thermal terms, it lies under a neighbouring minimum, and so is no barrier from that side.", "centre": "Si6", "centre's_charge": 1.93, "centre's_neighbours": [{"atoms": "Si6–O5", "group": "OH(B), which leaves", "length_ang": 1.848, "bond_order": 0.43, "charge": -0.75, "hydrogen_bonds_accepted": 0}, {"atoms": "Si6–O7", "group": "OH", "length_ang": 1.657, "bond_order": 0.72, "charge": -0.91, "hydrogen_bonds_accepted": 1, "angle_from_the_leaving_atom": 91}, {"atoms": "Si6–O8", "group": "OH₂", "length_ang": 1.733, "bond_order": 0.56, "charge": -0.76, "hydrogen_bonds_accepted": 0, "angle_from_the_leaving_atom": 86}, {"atoms": "Si6–O9", "group": "OH", "length_ang": 1.657, "bond_order": 0.74, "charge": -0.91, "hydrogen_bonds_accepted": 0, "angle_from_the_leaving_atom": 87}, {"atoms": "Si6–F10", "group": "F", "length_ang": 1.686, "bond_order": 0.53, "charge": -0.64, "hydrogen_bonds_accepted": 0, "angle_from_the_leaving_atom": 176}], "other_changing_bonds": [{"atoms": "O1–H19", "length_ang": 1.312, "bond_order": 0.32}, {"atoms": "O8–H19", "length_ang": 1.125, "bond_order": 0.5}]}, {"point": "intermediate 4", "what": "an adduct", "molecules": "BSiH₈O₇F + Cl⁻ + 3 H₂O", "free_energy_at_25_C_kJ_per_mol": {"ωB97M-V": -28.1, "PBE0-D3(BJ)": -16.7, "r²SCAN-D4": -22.4, "LC-ωPBE-D3(BJ)": -16.6, "ωB97M-V in C-PCM": -43.1}, "energy_without_thermal_terms_by_ωB97M-V_kJ_per_mol": -113.8, "centre": "Si6", "centre's_charge": 1.92, "centre's_neighbours": [{"atoms": "Si6–O5", "group": "OH(B), which leaves", "length_ang": 1.935, "bond_order": 0.37, "charge": -0.73, "hydrogen_bonds_accepted": 0}, {"atoms": "Si6–O7", "group": "OH", "length_ang": 1.668, "bond_order": 0.71, "charge": -0.92, "hydrogen_bonds_accepted": 0, "angle_from_the_leaving_atom": 85}, {"atoms": "Si6–O8", "group": "OH", "length_ang": 1.667, "bond_order": 0.7, "charge": -0.91, "hydrogen_bonds_accepted": 1, "angle_from_the_leaving_atom": 89}, {"atoms": "Si6–O9", "group": "OH", "length_ang": 1.66, "bond_order": 0.73, "charge": -0.93, "hydrogen_bonds_accepted": 0, "angle_from_the_leaving_atom": 90}, {"atoms": "Si6–F10", "group": "F", "length_ang": 1.694, "bond_order": 0.51, "charge": -0.65, "hydrogen_bonds_accepted": 0, "angle_from_the_leaving_atom": 178}]}, {"point": "saddle 5", "what": "Between the two ends of its descents, Si6–O5 breaks.", "unstable_mode_per_cm": "55i", "that_mode_mostly_changes": ["O5–Si6"], "free_energy_at_25_C_kJ_per_mol": {"ωB97M-V": -23.4, "PBE0-D3(BJ)": -9.4, "r²SCAN-D4": -16.0, "LC-ωPBE-D3(BJ)": -6.9, "ωB97M-V in C-PCM": -41.8}, "energy_without_thermal_terms_by_ωB97M-V_kJ_per_mol": -98.7, "centre": "Si6", "centre's_charge": 1.98, "centre's_neighbours": [{"atoms": "Si6–O5", "group": "OH(B), which leaves", "length_ang": 2.637, "bond_order": 0.09, "charge": -0.78, "hydrogen_bonds_accepted": 0}, {"atoms": "Si6–O7", "group": "OH", "length_ang": 1.636, "bond_order": 0.74, "charge": -0.92, "hydrogen_bonds_accepted": 0, "angle_from_the_leaving_atom": 79}, {"atoms": "Si6–O8", "group": "OH", "length_ang": 1.627, "bond_order": 0.76, "charge": -0.91, "hydrogen_bonds_accepted": 1, "angle_from_the_leaving_atom": 78}, {"atoms": "Si6–O9", "group": "OH", "length_ang": 1.627, "bond_order": 0.77, "charge": -0.92, "hydrogen_bonds_accepted": 0, "angle_from_the_leaving_atom": 79}, {"atoms": "Si6–F10", "group": "F", "length_ang": 1.628, "bond_order": 0.59, "charge": -0.61, "hydrogen_bonds_accepted": 0, "angle_from_the_leaving_atom": 177}]}, {"point": "the products' complex", "molecules": "BH₅O₄ + SiH₃O₃F + Cl⁻ + 3 H₂O", "free_energy_at_25_C_kJ_per_mol": {"ωB97M-V": -52.0, "PBE0-D3(BJ)": -52.0, "r²SCAN-D4": -52.9, "LC-ωPBE-D3(BJ)": -41.8, "ωB97M-V in C-PCM": -71.2}, "energy_without_thermal_terms_by_ωB97M-V_kJ_per_mol": -129.8, "centre": "Si6", "centre's_charge": 1.99, "centre's_neighbours": [{"atoms": "Si6–O5", "group": "OH(B), which leaves", "length_ang": 3.557, "bond_order": 0, "charge": -0.77, "hydrogen_bonds_accepted": 1}, {"atoms": "Si6–O7", "group": "OH", "length_ang": 1.617, "bond_order": 0.8, "charge": -0.95, "hydrogen_bonds_accepted": 0}, {"atoms": "Si6–O8", "group": "OH", "length_ang": 1.625, "bond_order": 0.77, "charge": -0.93, "hydrogen_bonds_accepted": 0}, {"atoms": "Si6–O9", "group": "OH", "length_ang": 1.63, "bond_order": 0.76, "charge": -0.93, "hydrogen_bonds_accepted": 1}, {"atoms": "Si6–F10", "group": "F", "length_ang": 1.612, "bond_order": 0.61, "charge": -0.59, "hydrogen_bonds_accepted": 0}]}], "barrier": {"at_25_C_kJ_per_mol": {"ωB97M-V": 40.1, "PBE0-D3(BJ)": 50.8, "r²SCAN-D4": 45.0, "LC-ωPBE-D3(BJ)": 45.6, "ωB97M-V in C-PCM": 38.2}, "range_over_the_methods_kJ_per_mol": 12.6, "that_range_as_percent_of_ωB97M-V's_barrier": 31, "by_ωB97M-V_it_runs": "from the reactants' complex to saddle 1", "its_parts_by_ωB97M-V_kJ_per_mol": {"energy_in_a_vacuum": 11.1, "the_continuum": 21.1, "zero_point_energy": 3.3, "thermal_enthalpy": -2.5, "minus_T_times_entropy": 7.2}, "the_same_rise_by_the_structures'_B3LYP-D4_kJ_per_mol": 59.4}, "rates": [{"celsius": 25, "barrier_by_ωB97M-V_kJ_per_mol": 40.1, "log10_of_the_rate_per_second_with_1_mol_per_L_of_etchant_with_its_parts_together": {"ωB97M-V": 5.8, "PBE0-D3(BJ)": 3.9, "r²SCAN-D4": 4.9, "LC-ωPBE-D3(BJ)": 4.8, "ωB97M-V in C-PCM": 6.1}}, {"celsius": 80, "barrier_by_ωB97M-V_kJ_per_mol": 41.2, "log10_of_the_rate_per_second_with_1_mol_per_L_of_etchant_with_its_parts_together": {"ωB97M-V": 6.8, "PBE0-D3(BJ)": 5.2, "r²SCAN-D4": 6.1, "LC-ωPBE-D3(BJ)": 6.0, "ωB97M-V in C-PCM": 7.1}}], "net_reaction": {"about": "That bond's reaction with the neutral reagent, between separate molecules in the continuum with no explicit water, each at 1 mol/L but for water, which is pure. Against eight measured equilibria, ωB97M-V's net reactions are 28 kJ/mol (109%) too favourable for the four in which HF replaces a borate's OH, and 6 (47%) off on average for the rest. Against the NBS tables (Wagman et al., J. Phys. Chem. Ref. Data 11, Suppl. 2, 1982), ωB97M-V in SMD hydrates a lone HF 14 kJ/mol (43%) too weakly, and a water 4 kJ/mol (16%) too strongly, which by itself makes the side with HF too high.", "smiles": "F + O[B-](O)(O)O[Si](O)(O)O >> O[B-](O)(O)O + O[Si](O)(O)F", "free_energy_at_25_C_kJ_per_mol": {"ωB97M-V": -22.9, "PBE0-D3(BJ)": -22.2, "r²SCAN-D4": -24.3, "LC-ωPBE-D3(BJ)": -22.4, "CCSD(T)": -24.1, "ωB97M-V in C-PCM": -12.1}, "energy_without_thermal_terms_by_ωB97M-V_kJ_per_mol": -8.0}, "other_saddles_or_held_points": {"about": "These are the structures' own B3LYP-D4 energies, with no thermal terms, above the reactants' complex. None is on the paths above.", "list": [{"between": ["the reactants' complex", "intermediate 2"], "is_a_saddle": true, "energy_kJ_per_mol": 78.6, "changing_bonds_ang": ["O–H 1.28", "O–H 1.39", "Si–F 1.87", "O–H 1.43", "O–H 1.08", "O–H 1.15", "O–H 1.06"]}]}, "starts_in_the_search": 9980, "series": ["Si(OH)₃ bound to a glass's dopant through O, in which what changes is the group that leaves", "Si(OH)₃–OB(OH)₃⁻ with each etchant"], "structures_ang": {"the separate cluster": ["O 0.660 1.248 1.490", "B -0.306 0.171 1.247", "O -1.545 0.783 0.691", "O -0.539 -0.553 2.501", "O 0.184 -0.794 0.209", "Si 0.475 -0.448 -1.340", "O -0.612 0.690 -1.827", "O 0.408 -1.780 -2.300", "O 2.016 0.052 -1.638", "H 1.458 0.896 1.908", "H -1.823 1.538 1.226", "H -1.114 -1.315 2.348", "H -1.157 0.959 -1.045", "H -0.431 -2.262 -2.340", "H 2.328 0.815 -1.130"], "the reactants' complex": ["O -1.006 -0.847 -0.885", "B -0.358 -1.383 0.389", "O -1.030 -2.614 0.646", "O -0.640 -0.407 1.535", "O 1.050 -1.456 0.210", "Si 2.478 -0.780 -0.115", "O 3.676 -1.900 -0.111", "O 2.526 -0.204 -1.647", "O 2.844 0.356 1.003", "F 0.689 1.602 1.739", "Cl -3.505 0.160 2.288", "O 0.182 1.153 -2.025", "O 0.207 3.162 -0.294", "O -3.541 -0.470 -0.725", "H -0.580 -0.035 -1.319", "H -0.722 -3.018 1.470", "H -0.088 0.489 1.612", "H 3.944 -2.274 0.741", "H 1.744 0.329 -1.925", "H 2.079 0.896 1.341", "H -2.021 -0.714 -0.843", "H -3.659 -0.277 0.242", "H -0.185 1.412 -2.884", "H 0.181 1.972 -1.446", "H 0.967 3.753 -0.403", "H 0.406 2.623 0.519", "H -4.036 -1.289 -0.883", "H -1.603 -0.239 1.770"], "saddle 1": ["O -1.257 0.343 -0.582", "B -0.870 -0.490 0.637", "O -1.764 -1.597 0.705", "O -1.082 0.436 1.849", "O 0.513 -0.801 0.573", "Si 1.967 -0.062 0.516", "O 2.956 -0.079 1.846", "O 2.165 1.134 -0.634", "O 2.748 -1.307 -0.337", "F 1.072 1.529 1.581", "Cl -4.134 0.925 -1.117", "O 1.343 -2.283 -2.457", "O 0.293 0.232 -2.583", "O -3.338 1.721 1.781", "H -2.234 0.475 -0.795", "H -1.570 -2.162 1.466", "H -0.265 1.056 1.867", "H 2.720 0.606 2.489", "H 1.832 1.992 -0.329", "H 3.693 -1.174 -0.499", "H -0.683 0.247 -1.440", "H -1.955 0.957 1.851", "H 1.952 -2.527 -3.170", "H 1.922 -2.001 -1.704", "H 0.611 -0.704 -2.677", "H 1.042 0.683 -2.137", "H -3.974 1.350 2.413", "H -3.704 1.501 0.886"], "intermediate 1": ["O -0.760 -1.487 -0.426", "B 0.025 -1.270 0.883", "O -0.241 -2.364 1.759", "O -0.531 -0.017 1.579", "O 1.378 -1.031 0.545", "Si 2.376 0.216 0.111", "O 2.271 0.738 -1.496", "O 3.412 0.940 1.219", "O 1.140 1.467 0.559", "F 3.626 -0.901 -0.328", "Cl -3.329 1.112 1.169", "O -3.334 -1.720 -0.113", "O -0.333 0.251 -2.262", "O -1.141 2.436 -0.797", "H -0.603 -0.796 -1.174", "H 0.125 -3.190 1.411", "H 0.090 0.765 1.252", "H 2.883 0.264 -2.078", "H 4.288 0.529 1.246", "H 1.511 2.193 1.081", "H -1.758 -1.631 -0.326", "H -0.312 2.215 -0.315", "H -3.505 -0.819 0.256", "H -3.805 -1.743 -0.960", "H -0.763 1.057 -1.884", "H 0.629 0.437 -2.137", "H -1.855 2.101 -0.213", "H -1.486 0.248 1.439"], "saddle 2": ["O -0.762 -1.507 -0.421", "B 0.023 -1.257 0.900", "O -0.237 -2.357 1.778", "O -0.500 -0.006 1.549", "O 1.389 -1.058 0.536", "Si 2.402 0.166 0.108", "O 2.271 0.746 -1.470", "O 3.407 0.907 1.224", "O 1.126 1.444 0.589", "F 3.644 -0.927 -0.348", "Cl -3.349 1.122 1.124", "O -3.343 -1.728 -0.101", "O -0.343 0.260 -2.252", "O -1.189 2.465 -0.819", "H -0.614 -0.813 -1.160", "H 0.135 -3.179 1.430", "H 0.225 0.834 1.155", "H 2.883 0.308 -2.081", "H 4.293 0.517 1.261", "H 1.481 2.135 1.169", "H -1.759 -1.645 -0.313", "H -0.359 2.287 -0.332", "H -3.508 -0.819 0.252", "H -3.811 -1.760 -0.950", "H -0.780 1.063 -1.878", "H 0.616 0.449 -2.121", "H -1.893 2.112 -0.230", "H -1.448 0.243 1.402"], "intermediate 2": ["O -0.955 -2.468 -0.558", "B -0.582 -1.903 0.740", "O 1.004 -1.707 0.637", "O -0.834 -2.735 1.879", "O -1.153 -0.604 0.947", "Si -1.504 0.726 0.080", "O -0.550 1.103 -1.215", "O -3.015 1.390 0.232", "O -2.461 -0.495 -1.270", "F -0.762 1.813 1.157", "Cl 3.772 1.286 -0.380", "O 1.727 0.506 1.889", "O 1.293 3.072 -1.035", "O 1.617 -0.642 -1.675", "H -1.133 -3.418 -0.522", "H 1.271 -1.409 -0.294", "H -0.411 -3.601 1.799", "H 1.154 3.687 -0.299", "H -3.060 2.140 0.844", "H -3.397 -0.624 -1.045", "H 0.826 -0.057 -1.679", "H 2.391 0.824 1.232", "H 1.298 -0.938 1.221", "H 0.085 1.855 -1.077", "H 0.938 1.062 1.738", "H 2.119 2.583 -0.803", "H 2.347 -0.051 -1.377", "H -2.024 -1.394 -1.167"], "saddle 3": ["O 1.036 0.566 1.607", "B 0.733 1.476 0.465", "O 1.930 1.930 -0.232", "O -0.111 2.539 0.964", "O 0.012 0.599 -0.560", "Si -1.609 0.605 -1.009", "O -2.753 0.887 0.158", "O -1.755 -1.212 -0.453", "O -1.930 0.011 -2.524", "F -1.584 2.222 -1.531", "Cl -0.369 -3.442 -2.006", "O 1.502 -1.123 -1.379", "O 2.801 -1.361 0.907", "O -0.756 -1.417 1.945", "H 1.277 1.069 2.398", "H 2.484 2.459 0.358", "H -0.301 3.181 0.267", "H -2.950 1.826 0.284", "H -1.420 -1.351 0.493", "H -1.945 0.689 -3.215", "H 2.054 -1.345 -0.568", "H -1.337 -1.924 -1.016", "H 0.967 -1.938 -1.599", "H 0.734 -0.270 -0.986", "H 2.592 -2.167 1.404", "H 2.201 -0.660 1.278", "H -1.395 -1.185 2.636", "H -0.108 -0.662 1.915"], "intermediate 3": ["O -0.618 0.900 1.492", "B -0.449 -0.568 1.629", "O -1.544 -1.330 1.046", "O -0.145 -0.886 2.998", "O 0.790 -0.914 0.755", "Si 0.976 -0.495 -1.021", "O -0.434 -1.277 -1.396", "O 0.741 1.165 -0.542", "O 2.477 -1.192 -0.936", "F 1.201 0.016 -2.612", "Cl -3.642 1.048 0.719", "O -2.374 0.695 -2.159", "O -0.530 2.673 -2.161", "O 3.017 -0.837 2.201", "H -1.557 1.138 1.312", "H -2.357 -0.789 0.975", "H -0.159 -1.841 3.145", "H -0.952 -1.526 -0.589", "H 0.154 1.216 0.356", "H 2.997 -1.121 -1.750", "H 1.636 -0.906 1.289", "H 0.338 1.811 -1.238", "H -1.750 -0.048 -2.009", "H -2.817 0.814 -1.286", "H -1.278 2.025 -2.274", "H -0.141 2.782 -3.043", "H 2.782 -1.005 3.128", "H 3.639 -1.546 1.971"], "saddle 4": ["O -0.612 0.903 1.467", "B -0.443 -0.575 1.629", "O -1.542 -1.333 1.054", "O -0.149 -0.859 3.005", "O 0.788 -0.925 0.764", "Si 0.974 -0.487 -1.021", "O -0.432 -1.281 -1.395", "O 0.731 1.156 -0.528", "O 2.475 -1.183 -0.932", "F 1.197 0.016 -2.615", "Cl -3.619 1.063 0.707", "O -2.370 0.684 -2.177", "O -0.538 2.689 -2.167", "O 3.016 -0.842 2.208", "H -1.554 1.143 1.292", "H -2.355 -0.792 0.989", "H -0.174 -1.810 3.178", "H -0.949 -1.533 -0.590", "H 0.102 1.192 0.404", "H 2.994 -1.115 -1.747", "H 1.635 -0.913 1.297", "H 0.346 1.801 -1.219", "H -1.745 -0.055 -2.020", "H -2.814 0.808 -1.306", "H -1.276 2.031 -2.284", "H -0.148 2.803 -3.047", "H 2.798 -1.079 3.124", "H 3.665 -1.507 1.928"], "intermediate 4": ["O -0.464 0.737 1.593", "B 0.961 0.698 0.895", "O 1.366 2.038 0.661", "O 1.835 -0.046 1.761", "O 0.813 -0.089 -0.363", "Si 0.284 -1.913 -0.733", "O 1.377 -1.816 -1.989", "O 0.792 -2.337 0.797", "O -1.282 -1.413 -0.961", "F -0.140 -3.515 -1.085", "Cl -0.593 3.777 -1.272", "O -2.126 1.262 -0.353", "O 0.823 1.350 -2.593", "O -1.111 -1.571 2.675", "H -1.186 0.977 0.933", "H 0.749 2.559 0.109", "H 1.847 0.292 2.667", "H 1.392 -2.614 -2.538", "H 1.308 -1.646 1.275", "H -1.486 -0.468 -0.820", "H -2.029 -1.826 2.490", "H -1.750 2.105 -0.716", "H -3.062 1.437 -0.174", "H 0.865 0.470 -1.191", "H 0.411 2.197 -2.296", "H 1.718 1.591 -2.878", "H -0.561 -2.110 2.063", "H -0.748 -0.123 2.043"], "saddle 5": ["O -0.499 0.789 1.522", "B 1.009 0.762 0.832", "O 1.439 2.125 0.825", "O 1.784 -0.105 1.696", "O 0.878 0.106 -0.430", "Si 0.039 -2.379 -0.704", "O 1.161 -2.296 -1.891", "O 0.707 -2.404 0.781", "O -1.345 -1.555 -0.931", "F -0.541 -3.897 -0.803", "Cl -0.530 3.877 -1.110", "O -2.033 1.197 -0.604", "O 0.842 1.628 -2.760", "O -1.216 -1.521 2.652", "H -1.181 0.952 0.809", "H 0.878 2.687 0.253", "H 1.752 0.148 2.628", "H 0.899 -2.583 -2.779", "H 1.196 -1.610 1.126", "H -1.353 -0.579 -0.870", "H -0.952 -1.602 3.581", "H -1.657 2.078 -0.854", "H -2.988 1.333 -0.506", "H 0.875 0.681 -1.222", "H 0.449 2.437 -2.354", "H 1.739 1.889 -3.017", "H -0.591 -2.089 2.156", "H -0.762 -0.067 1.973"], "the products' complex": ["O -0.278 -0.035 1.893", "B 1.220 -0.309 1.441", "O 2.050 0.088 2.550", "O 1.321 -1.736 1.188", "O 1.470 0.394 0.197", "Si 0.477 -1.935 -2.301", "O 1.660 -0.858 -2.069", "O -0.748 -1.425 -3.239", "O -0.080 -2.524 -0.887", "F 1.109 -3.142 -3.163", "Cl -2.294 1.048 -2.193", "O -2.095 -0.930 0.250", "O -0.165 2.553 -0.482", "O -0.718 2.535 2.177", "H -0.986 -0.358 1.240", "H 2.146 1.050 2.596", "H 1.304 -2.258 2.002", "H 1.634 -0.354 -1.192", "H -1.253 -0.624 -2.946", "H 0.466 -2.320 -0.066", "H -0.605 2.715 1.212", "H -2.243 -0.266 -0.464", "H -1.561 -1.628 -0.187", "H 0.925 1.194 0.041", "H 0.199 3.294 -0.989", "H -0.843 2.133 -1.067", "H -1.640 2.760 2.379", "H -0.473 0.938 2.081"]}, "run_times": ["search by a learned potential (OrbMol-v2) plus a model of solvation (28 atoms): 870 s on 32 vCPUs (AMD EPYC).", "convergence of saddles, with the descents to their ends, by B3LYP-D4 in C-PCM water, in PySCF, 6 runs (28 atoms): 560 to 1,481 s each on 16 vCPUs (AMD EPYC, Intel Xeon).", "relaxation of the lowest candidates by B3LYP-D4 in C-PCM water, in PySCF, 6 runs (28 atoms): 430 to 874 s each on 16 vCPUs (AMD EPYC, Intel Xeon).", "vibrations by B3LYP-D4 in C-PCM water, in PySCF, 11 runs (28 atoms): 528 to 1,142 s each on 32 vCPUs (AMD EPYC, Intel Xeon).", "def2-TZVPD single points in PySCF, in four functionals in SMD water, and in ωB97M-V also in C-PCM and a vacuum, 12 runs (28 atoms): 570 to 1,326 s each on 8 vCPUs (AMD EPYC, Intel Xeon).", "search by a learned potential (OrbMol-v2) plus a model of solvation, 2 runs (13 to 15 atoms): 170 to 255 s each on 16 vCPUs (AMD EPYC, Intel Xeon).", "relaxation of the lowest candidates by B3LYP-D4 in C-PCM water, in PySCF, 5 runs (2 to 15 atoms): 12 to 258 s each on 4 vCPUs (AMD EPYC, Intel Xeon).", "vibrations by B3LYP-D4 in C-PCM water, in PySCF (15 atoms): 179 s on 16 vCPUs (AMD EPYC).", "vibrations by B3LYP-D4 in C-PCM water, in PySCF, 4 runs (2 to 13 atoms): 7 to 166 s each on 4 vCPUs (AMD EPYC).", "search by a learned potential (OrbMol-v2) plus a model of solvation, 3 runs (2 to 9 atoms): 11 to 204 s each on 4 vCPUs (AMD EPYC).", "def2-TZVPD single points in PySCF, in four functionals in SMD water, and in ωB97M-V also in C-PCM and a vacuum, 5 runs (2 to 15 atoms): 11 to 300 s each on 4 vCPUs (AMD EPYC)."]}